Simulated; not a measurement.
{"formula": "TlNpBr6", "space_group": "R-3", "property": "magnetic ground state among collinear orders", "method": {"name": "r²SCAN+rVV10", "program": "dft", "known_error": "On compounds of Ce, Yb and the actinides in our tests, it told rightly whether a magnet has a net moment or is an antiferromagnet in 29 of 41, and gave moments to 30 of 43 that have no magnetic order."}, "notes": ["The moments are spins alone, and a site's is that within a sphere whose radius is about 0.4 of its atom's shortest bond.", "The values with spin–orbit coupling rest on a further run, with no atom moved and the spins started along c. All the others leave it out. A small change in an actinide's spin doesn't show that the coupling matters little.", "A partly filled 5f shell has several states in r²SCAN, and a calculation can end in one that is up to 0.1 eV per atom above the lowest, with another gap and another ranking of the magnetic orders.", "The moments on neptunium are the spins alone, without the orbital moment, which opposes the spin and is usually as large or larger. The real moments on neptunium, and their order, may be quite different, or they may vanish.", "r²SCAN puts the filled 5f levels of neptunium too high and the empty ones too low, so the real gap may be much wider than r²SCAN's, as it was by 1.5 to 2 eV in our tests of three dioxides.", "The ground state's two gaps alone don't show whether spin–orbit coupling has inverted the bands.", "With spin–orbit coupling a gap in r²SCAN+rVV10 is usually too narrow, unless the bands are inverted, so it needn't be nearer the real one than the gap without."], "caution": "Some of these results are doubtful; see the notes after them.", "structure": {"cell": {"a": 7.064, "c": 19.779}, "sites": [["Tl", "3a", 0, 0, 0], ["Np", "3b", 0, 0, 0.5], ["Br", "18f", -0.0011, 0.3885, 0.0883]], "relaxed_in": "r²SCAN+rVV10", "starting_structure": "a calculated one from the Alexandria database"}, "values": {"magnetic_order": "ferromagnetic", "kind_of_order_is_decided_in_this_method": false, "net_moment_μB_per_formula_unit": 2.0, "magnetisation_T": 0.082, "site_moments_μB": {"Np": 2.39, "Br": -0.08}, "with_spin_orbit": {"sizes_of_spin_moments_μB": {"Np": 2.21}, "net_spin_moment_μB_per_formula_unit": 1.92}, "without_it_on_the_same_k_points": {"sizes_of_spin_moments_μB": {"Np": 2.39}, "net_spin_moment_μB_per_formula_unit": 2.0}, "list_of_orders": [{"order": "spins opposed in 2/3 of the Np–Np pairs at 7.06 Å and 2/3 at 7.75 Å", "energy_meV_per_magnetic_atom": -0.3}, {"order": "parallel spins", "energy_meV_per_magnetic_atom": 0}, {"order": "spins opposed in none of the Np–Np pairs at 7.06 Å and all at 7.75 Å", "energy_meV_per_magnetic_atom": 0.1}, {"order": "spins opposed in 2/3 of the Np–Np pairs at 7.06 Å and 1/3 at 7.75 Å", "energy_meV_per_magnetic_atom": 0.8}]}, "ground_state": {"method": "r²SCAN+rVV10", "program": "dft", "energy_above_hull_meV_per_atom": 60}, "notes_on_the_results": {"notes": ["By their coarse meshes of k-points, the list's energies can be several meV off.", "The magnetic order is undecided, since the lowest states are too close to rank with confidence. One of them has opposed spins and no net moment, and the values are for another. The spins lie 7.1 Å or more apart and hardly couple, so they would be paramagnetic at all but the lowest temperatures.", "No state is clearly lower than this one, of those found from five collinear starts. The list's distances and energies, per Np, are from rougher runs with fewer k-points, on the structure relaxed from parallel spins. With the full k-points, and relaxed only where that promised a gain, the best other state lies 0.3 meV per Np lower. That is so slight that parallel spins are shown by convention. The gap depends on the order: in r²SCAN+rVV10 and on the same k-points, another state, with opposed spins and no net moment, has a gap that is 0.15 eV wider. In the rougher runs, an opposed order at +0.8 meV per Np has a gap in r²SCAN+rVV10 that is 0.27 eV wider than parallel spins'. The list leaves out the state without moments, which lies at +1054.", "A run with spin–orbit coupling can settle in several states, so it was started both afresh and from the saved density of a run without the coupling. The start from the density gives the values with the coupling, since it ended 142 meV per Np atom below the fresh start, which had no gap, or one under 0.05 eV. These starts can't rule out a still lower state. Each run that read the density was on the DFT code, and its time includes a repeat of the run that saved it."]}}